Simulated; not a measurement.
{"formula": "Li3Ni(CO3)(PO4)", "space_group": "P2_1/m", "property": "band gap", "method": {"name": "HSE06, without phonons or spin–orbit coupling", "program": "dft", "known_error": "In our tests on 44 magnetic insulators of 3d metals, HSE06 missed the measured gap, mostly an edge of absorption, by 0.7 eV on average, and was usually too wide."}, "notes": ["Whether the gap is direct is judged in the zone of the magnetic cell, which is twice as large as the crystal's primitive cell and folds its bands.", "Excitations within a partly filled d shell can absorb light far below this gap.", "The remaining notes are on the crystal's structure and ground state.", "r²SCAN+U can choose the wrong magnetic order, or give one to a crystal that really has none."], "values": {"band_gap_eV": 5.66, "gap_type": "direct", "least_direct_gap_eV": 5.66, "sizes_of_the_largest_moments_within_atomic_spheres_μB": {"Ni": 1.72}}, "structure": {"cell": {"a": 4.9, "b": 6.34, "c": 8.311, "beta": 95.58}, "sites": [["Li", "2e", 0.2081, 0.25, 0.1039], ["Li", "4f", 0.2635, 0.5142, 0.7262], ["Ni", "2e", 0.7914, 0.25, 0.6682], ["C", "2e", 0.6816, 0.25, 0.9588], ["P", "2e", 0.2715, 0.25, 0.4126], ["O", "2e", 0.1639, 0.25, 0.5787], ["O", "2e", 0.4966, 0.25, 0.8365], ["O", "2e", 0.5891, 0.25, 0.4367], ["O", "2e", 0.6128, 0.25, 0.1037], ["O", "2e", 0.9329, 0.25, 0.928], ["O", "4f", 0.1666, 0.062, 0.3059]], "relaxed_in": "r²SCAN+U (U = 2.4 eV on Ni)", "starting_structure": "a calculated one from the Materials Project"}, "ground_state": {"method": "r²SCAN+U", "program": "dft", "energy_above_hull_meV_per_atom": 51, "band_gap_eV": 4.34, "magnetic_order": "antiferromagnetic"}, "run_times": {"this_property": ["HSE06 single point with band energies (52 atoms, 12 k-points, bands at 4 k-points, spin-polarised): 44 s on 16 vCPUs (AMD EPYC)."]}}